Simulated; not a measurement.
{"formula": "CaPt2In7", "space_group": "I4/mmm", "property": "optical response and colour of a metal", "method": {"name": "r²SCAN", "program": "dft", "known_error": "In our tests on 21 metals, its reflectance near 633 nm missed the measured one by 4 percentage points in the median, but by 19 to 28 in copper, TiN and AuAl₂, and in an earlier test by 38 in VN."}, "notes": ["The spectrum is that of independent particles, without local fields or spin–orbit coupling. The free electrons' damping isn't calculated, but taken as 0.1 eV. The transitions between bands are smeared by 0.1 eV, and their lifetimes, which would smooth peaks and dips, are left out.", "A reflectance is a flat surface's at normal incidence, and the colour is that of its mirror reflection in daylight. They and ε are means over polarisations. The film is free-standing and has that mean ε, and the sunlight is AM1.5G. The sphere is far smaller than the wavelength, and a value for a range is a mean over photon energy.", "The lowest plasmon is taken as the first energy at which ε₁ rises through zero with an ε₂ under 2, or under 5 if that zero is sharp. The strongest peak of energy loss can lie far higher. Over 8 eV ε₁ often grazes zero, so the plasmon can be many eV wide, and another zero could have counted. Its energy hasn't been tested against measurement."], "values": {"unscreened_plasma_energy_of_free_electrons_eV": 5.97, "least_unscreened_plasma_energy_over_polarisations_eV": 5.15, "polarisation_of_plasmon_and_onset": "across c", "lowest_plasmon_eV": 12.16, "interband_onset_eV": null, "reflectance_percent": {"450 nm": 68, "550 nm": 65, "633 nm": 65, "650 nm": 66}, "permittivity_at_633_nm": {"ε1": -10, "ε2": 18}, "interband_ε2": {"0.5 eV": 101, "0.75 eV": 62, "1 eV": 39, "1.25 eV": 21, "1.5 eV": 14, "2 eV": 17, "3 eV": 9.2, "5 eV": 4.3}, "plasmonic_quality_−ε1/ε2_at_633_nm": 0.58, "colour_CIELAB": {"L*": 85, "a*": 0, "b*": -2, "C*": 2}, "sunlight_absorbed_by_an_opaque_piece_percent": 25, "daylight_through_a_10_nm_film_percent": 23, "width_of_hyperbolic_range_eV": 0.0, "absorption_of_a_small_sphere_in_water_um2_per_um3": {"400 to 700 nm": 15, "700 to 1350 nm": 3.5}, "mean_interband_ε2_from_800_to_2500_nm": 43}, "structure": {"cell": {"a": 4.54, "c": 23.004}, "sites": [["Ca", "2a", 0, 0, 0], ["Pt", "4e", 0, 0, 0.3184], ["In", "2b", 0, 0, 0.5], ["In", "4d", 0, 0.5, 0.25], ["In", "8g", 0, 0.5, 0.11]], "relaxed_in": "r²SCAN", "starting_structure": "a calculated one from the Alexandria database"}, "ground_state": {"method": "r²SCAN", "program": "dft", "energy_above_hull_meV_per_atom": 67, "magnetic_order": "none"}, "notes_on_the_results": {"notes": ["The free electrons' plasma energy is 5.97 eV (6.3 across c and 5.1 along c). The plasmon is given for light polarised across c, where the crystal conducts best. With the transitions between bands, the lowest plasmon lies at 12.16 eV, where that polarisation's ε₁ rises through zero and ε₂, with the free electrons' part, is 0.68.", "Up to 8 eV, the mean ε₂ of the transitions between bands has a local peak of 17 at 2.0 eV. For light polarised across c, the ε₂ of the transitions between bands is already over 1 at 0.3 eV, the lowest energy that is looked at, so no onset is given. A clear window, in which it stays under 1 just above the plasmon, is looked for only where the plasmon lies under 5 eV.", "The absorption of a small sphere of it in water has no strong, clear peak between 0.5 and 5 eV, but rises to 111 μm² per μm³ by 5 eV. The sphere's plasmon needs ε₁ near −3.5 and a small ε₂."]}, "run_times": {"this_property": ["r²SCAN single point with independent-particle optics (10 atoms, 256 k-points, 128-point k-mesh for the optics, 154 bands, k·p interpolation between the k-points): 2.1 min on 4 vCPUs (Intel Xeon)."]}}